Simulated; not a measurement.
{"formula": "PtV2S6", "space_group": "C2/m", "property": "electric field gradients and quadrupole couplings", "method": {"name": "r²SCAN+rVV10", "program": "dft", "known_error": "In our tests on 74 crystals, 83 quadrupole couplings of various elements lay typically 10% from the measured ones, and within 25% four times in five, though small ones can be far off."}, "notes": ["The gradients are for atoms at rest. Vzz is the tensor's principal value of largest size. A coupling is the size of eQVzz/h, for the isotope's tabulated quadrupole moment Q (Stone, IAEA, INDC(NDS)-0833, 2021). A site's number counts its element's sites in the structure's order.", "Spin–orbit coupling is left out, which can move the gradients at and beside Pt. In our tests it moved some heavy elements' by next to nothing, and Bi's in Bi₂Se₃ by over half."], "caution": "Some of these results are doubtful; see the notes after them.", "values": {"sites": {"Pt": {"Vzz_1e21_V_per_m2": null}, "V": {"Vzz_1e21_V_per_m2": 2.52, "asymmetry": 0.32, "Vzz_axis": "at 84° to its shortest bond (to S)", "isotope": "51V", "quadrupole_coupling_size_MHz": 3.16, "highest_NQR_line_MHz": 0.671}, "S1": {"Vzz_1e21_V_per_m2": -7.49, "asymmetry": 0.56, "isotope": "33S", "quadrupole_coupling_size_MHz": 12.6, "highest_NQR_line_MHz": 6.61}, "S2": {"Vzz_1e21_V_per_m2": 5.81, "asymmetry": 0.29, "isotope": "33S", "quadrupole_coupling_size_MHz": 9.76, "highest_NQR_line_MHz": 4.95}, "S3": {"Vzz_1e21_V_per_m2": -2.75, "asymmetry": 0.05, "isotope": "33S", "quadrupole_coupling_size_MHz": 4.62, "highest_NQR_line_MHz": 2.31}}}, "structure": {"cell": {"a": 11.778, "b": 3.076, "c": 9.664, "beta": 115.46}, "sites": [["Pt", "2a", 0, 0, 0], ["V", "4i", 0.321, 0, 0.7063], ["S", "4i", 0.013, 0, 0.2473], ["S", "4i", 0.2179, 0, 0.1339], ["S", "4i", 0.3319, 0, 0.4554]], "relaxed_in": "r²SCAN+rVV10", "starting_structure": "a calculated one from the Alexandria database"}, "ground_state": {"method": "r²SCAN+rVV10", "program": "dft", "energy_above_hull_meV_per_atom": 86, "magnetic_order": "none"}, "notes_on_the_results": {"notes": ["In 10²¹ V/m², Vzz comes out as +13.6 (asymmetry 0.19) at Pt. That isn't given as a value, since it's what is left of large parts that cancel, on which our codes have disagreed.", "By Löwdin's projections, V's d orbitals hold 3.79 electrons, and dxy + dx²−y² − (dxz + dyz)/2 − dz² is +0.09, with z along the axis of Vzz. These counts move charge from anions to cations, so they compare only between sites with like neighbours, and to about 0.03 electron. A positive imbalance makes Vzz more positive, but uneven p orbitals, which aren't counted, often outweigh it.", "At S1, S2 and S3, a coarser mesh of k-points may change the gradient by up to a quarter, or by 0.04 × 10²¹ V/m² where it is small."]}, "run_times": {"this_property": ["r²SCAN+rVV10 single point with electric field gradients, 2 runs (9 atoms): 18 s (1,323 k-points) and 26 s (2,541 k-points) on 16 vCPUs (AMD EPYC).", "r²SCAN+rVV10 single point (9 atoms, 625 k-points): 13 s on 16 vCPUs (AMD EPYC).", "Together these used 15 vCPU-minutes."]}}